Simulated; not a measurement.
{"formula": "NiRh2Ir", "space_group": "P4mm", "property": "Mössbauer parameters", "of": {"nucleus": "193Ir"}, "method": {"name": "r²SCAN", "program": "dft", "known_error": "These runs use the DFT code's usual PAW data, as the ground state did."}, "notes": ["The hyperfine field rests on the calculated magnetic order, leaves out its orbital and dipolar parts, which can be as large, and isn't given as a value. It has hardly been tested at this nucleus, and may be several times off.", "Spin–orbit coupling is left out, which can move the gradients at and beside Ir. In our tests it moved some heavy elements' by next to nothing, and Bi's in Bi₂Se₃ by over half.", "The gradients are those of the magnetic state, whose order, uneven filling of the orbitals or slight distortion can give a site a gradient or an asymmetry that the structure's symmetry forbids."], "caution": "The crystal's structure or ground state is in some doubt; see the notes after the results.", "values": {"sites": {"Ir": {"isomer_shift_mm_per_s": 0.6, "quadrupole_splitting_mm_per_s": 0.74, "Vzz_1e21_V_per_m2": 4.78, "asymmetry": 0, "Vzz_axis": "along c", "contact_hyperfine_field_T": null}}}, "structure": {"cell": {"a": 2.683, "c": 7.273}, "sites": [["Ni", "1a", 0, 0, 0], ["Rh", "1a", 0, 0, 0.4978], ["Rh", "1b", 0.5, 0.5, 0.7609], ["Ir", "1b", 0.5, 0.5, 0.2377]], "relaxed_in": "r²SCAN", "starting_structure": "a calculated one from the Alexandria database"}, "ground_state": {"method": "r²SCAN", "program": "dft", "energy_above_hull_meV_per_atom": 41, "magnetic_order": "ferromagnetic"}, "notes_on_the_results": {"notes": ["The parameters are for atoms at rest. Velocities are for the γ ray of 73 keV. The splitting has the sign of eQVzz, for the ground level's tabulated quadrupole moment Q of +751 mb (Stone, IAEA, INDC(NDS)-0833, 2021).", "At Ir the calculation gives a contact hyperfine field of −17.9 T, counted as positive along the crystal's net spin moment.", "By Löwdin's projections in the DFT code, Ir's d orbitals hold 7.90 electrons, and dxy + dx²−y² − (dxz + dyz)/2 − dz² is −0.04, with z along the axis of Vzz. These counts move charge from anions to cations, so they compare only between sites with like neighbours, and to about 0.03 electron. A positive imbalance makes Vzz more positive, but uneven p orbitals, which aren't counted, often outweigh it.", "The isomer shift is against Ir metal, from the density at the nucleus by a straight line that is fitted to the measured shifts of 7 sites. So few sites make the known error itself unsure, and five of them are complex ions, which we calculated in salts of our own choice.", "The remaining notes are on the crystal's structure and ground state.", "DFT often gives a metal weak moments that the real one lacks, so this one's may not be real."]}, "run_times": {"this_property": ["r²SCAN single point with electric field gradients (4 atoms, 18,502 k-points, spin-polarised): 1.8 min on 16 vCPUs (Intel Xeon).", "r²SCAN single point with electric field gradients on a coarser k-mesh as a check (4 atoms, 7,200 k-points, spin-polarised): 3.1 min on 4 vCPUs (Intel Xeon).", "r²SCAN single point (4 atoms, 3,888 k-points, spin-polarised): 3.7 min on 4 vCPUs (Intel Xeon).", "Together these used 56 vCPU-minutes."]}}